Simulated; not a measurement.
{"material": "A free film of tetragonal (P4₂/nmc) HfO2 with (001) faces, 6 layers of cations thick, at its crystal's own lattice, with 1 × (HF taken up) on each face of the cell", "series": ["A free film of tetragonal (P4₂/nmc) HfO2 with (001) faces, 6 layers of cations thick, at its crystal's own lattice, with both faces ended alike. What changes is the ending.", "A free film of HfO2 with faces that come from the fluorite cube's {100}, 6 layers of cations thick, at its crystal's own lattice, with 1 × (HF taken up) on each face of the cell. What changes is the phase and its face.", "A free film of a compound in the phase tetragonal (P4₂/nmc) with (001) faces, 6 layers of cations thick, at its crystal's own lattice, with 1 × (HF taken up) on each face of the cell. What changes is the compound.", "A free film of tetragonal (P4₂/nmc) HfO2 with (001) faces, 6 layers of cations thick, at its crystal's own lattice, with n × (HF taken up) on each face of the cell. What changes is the number n."], "method": "Plane-wave PAW DFT in VASP 6.6.1, with static nuclei and a 600 eV cutoff, on a neutral periodic film of Hf12O24F2H2 with 14 Å of vacuum and a dipole correction. It was cut from the crystal's r²SCAN+rVV10 structure (indexed on a cell of 3.565, 3.565 and 5.157 Å at 90.0°, 90.0° and 90.0°), with a face of 5.042 × 5.042 Å at 90.0°. Energies are on a 2×2 k-mesh that is shifted off Γ. Levels are on a 2×2 one with Γ, which can miss a band's edge, and so are HSE06's energies, as differences from r²SCAN+rVV10's. One-shot HSE06 is HSE06's energy and levels on r²SCAN+rVV10's orbitals, without self-consistency. There is no vibrational energy, substrate or electrode. The learned potential PET-MAD, with an electrostatic term of ours, relaxed 423 arrangements of a face on 1 cut of the crystal, with the inside held, and then 78 whole films. It also relaxed 3 starts made from the forms that like films take at another thickness or strain, in a smaller cell or in a like compound. With steps from PET-MAD, r²SCAN+rVV10 relaxed 5 structures, and this is the lowest. The others ended +0.03, +0.38, +0.49 and +0.49 eV from it. One that only DFT keeps may have little or no barrier against leaving its phase. No larger cell was searched, and no other phase unless this film or a like one fell into it. Every atom was free, with no symmetry. The other functionals' values are single points on that structure and on its crystal's. By our own marks, a film keeps its phase if at most a twentieth of its middle layers' bonds break, as few are new, and as vectors they lie within 0.3 Å of the crystal's on average, and keep 40% of the differences between their lengths. A bond that moves by over 1.2 Å counts as broken.", "known_errors": ["We have no measured energy for this sort of ending.", "The crystals' ionisation energies in HSE06, one-shot or self-consistent, against 9 from photoemission on oxides and GaN: 7% off on average (our mark is 10%), and 3 are too large in size; the changes between them are 71% off (mark 50%), and 24 of 27 go the right way. This missed our marks.", "A search with twice the effort, from another seed, found a lower form, by over 0.02 J/m², in 3 of 34 films with an ending or moved ions that keep their phase. The largest gain was 0.09 J/m², or 8% of their mean surface energy.", "The records give the forms so found, but a film with no such start may have missed as much.", "With hydrogen on the faces, the levels depend on which of several nearly tied arrangements is lowest. In 33 of our first 94 watered films with several forms, those within 0.1 eV of each other differed by over 0.5 eV in the vacuum's step, and by up to 1.9 eV, or 30% of an ionisation energy.", "In PBEsol, Quantum ESPRESSO's energies for each area differ from VASP's by 1.1% on average, in 82 of our bare films.", "On average over the 348 of our bare HfO2 films that had both, one-shot HSE06 differs from self-consistent HSE06 by 0.3% in the energy for each area, +0.05 eV (+0.6%) in the ionisation energy and +0.13 eV (+2.5%) in the gap.", "Another code, our DFT code, with its own PAW files, puts the polar, antipolar and tetragonal crystals' r²SCAN+rVV10 energies over the monoclinic's within 2.1 meV per cation of VASP's, and within 3.5%."], "doubts": ["Some of these results are doubtful; see the notes after them."], "thickness_at_the_crystal's_density_nm": 1.55, "r²SCAN+rVV10_phase": "Of the 48 bonds that its middle has as cut, it has broken 6, and it has made 0 new. As vectors they lie 0.60 Å from the crystal's, and have 162% of the differences between their lengths. The coordination there is 6.6. So it has left its phase, as it was cut. Of the compound's crystals that we calculated, each turned and strained to fit, the nearest to its middle is monoclinic (P2₁/c), with the atoms a root-mean-square 0.13 Å off, and the next is non-polar orthorhombic (Pbcn), at 0.35 Å.", "energies": {"about": "The film's energy over that of its crystal and the gases, for the area of its two faces, so it's their mean. The cell takes up 2 HF, as free molecules at 0 K.", "excess_energy_J_per_m2": {"r²SCAN+rVV10": -0.05, "r²SCAN": -0.281, "PBEsol": -0.253, "LDA": -0.269, "one-shot HSE06": -0.324, "HSE06": -0.327}, "the_compound's_usual_phase": "monoclinic (P2₁/c)", "the_film's_energy_over_that_phase's_crystal_and_the_gases_meV_per_cation": {"r²SCAN+rVV10": 114.4, "r²SCAN": 73.3, "PBEsol": 67.8, "LDA": 43.5, "one-shot HSE06": 69.7, "HSE06": 68.1}, "its_own_crystal's_part_of_that_meV_per_cation": {"r²SCAN+rVV10": 127.8, "r²SCAN": 147.5, "PBEsol": 134.8, "LDA": 114.6, "one-shot HSE06": 155.5, "HSE06": 154.7}, "coverage": "3.93 × (HF taken up) per nm²", "energy_of_the_change_from_the_bare_film_eV": {"for": "each (HF taken up)", "r²SCAN+rVV10": -2.896, "r²SCAN": -2.803, "PBEsol": -2.693, "LDA": -3.2, "one-shot HSE06": -2.63, "HSE06": -2.628, "methods_agree_on_the_sign": "yes"}}, "r²SCAN+rVV10_stress": {"about": "The film's stress beyond its crystal's, as the mean of its two faces. It's positive where a face would shrink, and x is along the cell's first axis.", "excess_stress_N_per_m": {"xx": -4.62, "yy": -5.56, "xy": -1.6}}, "levels_eV": {"the_top's_vacuum_over_the_bottom's": {"r²SCAN+rVV10": 0.0, "r²SCAN": 0.0, "PBEsol": 0.0, "LDA": 0.0, "HSE06": 0.0}, "about_the_edges": "Against the vacuum beside each face. The film's own edges are its last filled and first empty levels, wherever in the film they lie.", "the_film's_own_edges": {"r²SCAN+rVV10": {"top": {"ionisation_energy": 8.02, "electron_affinity": 3.19}, "bottom": {"ionisation_energy": 8.02, "electron_affinity": 3.19}, "gap": 4.83}, "one-shot HSE06": {"top": {"ionisation_energy": 8.82, "electron_affinity": 2.72}, "bottom": {"ionisation_energy": 8.82, "electron_affinity": 2.72}, "gap": 6.1}, "HSE06": {"top": {"ionisation_energy": 8.81, "electron_affinity": 2.83}, "bottom": {"ionisation_energy": 8.81, "electron_affinity": 2.83}, "gap": 5.98}}}, "r²SCAN+rVV10_structure": {"about": "Coordinations are Hoppe's effective ones, with their weighted bond lengths. An anion's charge is Bader's, with its hydrogens'. A face's anions are those down to 1.2 Å under its outer layer of cations.", "space_group_within_0.05_A": "P-1", "its_cut_leaves_two_like_faces": true, "the_crystal": {"coordination": 6.8, "bond_A": 2.143, "bader_charge_e": 2.67, "anions": ["8 O on 4 cations at 2.21 Å, -1.33 e"]}, "layers_of_cations_from_the_top": {"coordination": [6.1, 6.6, 6.6, 6.6, 6.6, 6.1], "bond_A": [2.087, 2.106, 2.109, 2.109, 2.106, 2.087], "bader_charge_e": [2.65, 2.65, 2.65, 2.65, 2.65, 2.65]}, "spacings_between_them_A": [2.657, 2.655, 2.656, 2.655, 2.657], "their_changes_from_the_crystal's_percent": [3.0, 3.0, 3.0, 3.0, 3.0], "each_face's_anions_and_any_foreign_ones_inside": {"top": ["1 F on 2 cations at 2.11 Å, -0.75 e", "1 O on 2 cations at 1.98 Å, -1.22 e", "1 O on 3 cations at 2.08 Å, -1.31 e", "1 OH on 2 cations at 2.14 Å, -0.67 e"], "bottom": ["1 F on 2 cations at 2.11 Å, -0.75 e", "1 O on 2 cations at 1.98 Å, -1.22 e", "1 O on 3 cations at 2.08 Å, -1.31 e", "1 OH on 2 cations at 2.14 Å, -0.67 e"]}, "cell_A": [[5.042, 0.0, 0.0], [0.0, 5.042, 0.0], [0.0, 0.0, 29.8]], "fractional_positions": {"F": "0.0853 0.2285 0.7649; 0.4147 0.7723 0.2351", "H": "0.7242 0.4769 0.7603; 0.7757 0.5238 0.2397", "O": "0.9626 0.7358 0.7573; 0.5979 0.3455 0.7480; 0.4865 0.8344 0.7075; 0.1265 0.2620 0.6811; 0.0335 0.7528 0.6716; 0.6638 0.1924 0.6559; 0.5779 0.6866 0.6146; 0.2149 0.2432 0.5933; 0.1157 0.7543 0.5839; 0.7473 0.3105 0.5651; 0.6657 0.8123 0.5245; 0.2991 0.2560 0.5046; 0.2008 0.7447 0.4954; 0.8343 0.1884 0.4755; 0.7526 0.6902 0.4349; 0.3843 0.2464 0.4161; 0.2851 0.7576 0.4067; 0.9221 0.3142 0.3854; 0.8362 0.8083 0.3441; 0.4664 0.2479 0.3284; 0.3734 0.7387 0.3189; 0.0134 0.1663 0.2925; 0.9021 0.6553 0.2520; 0.5373 0.2649 0.2427", "Hf": "0.2433 0.5386 0.7270; 0.8296 0.0329 0.7187; 0.3445 0.9664 0.6412; 0.9050 0.4589 0.6261; 0.4232 0.5414 0.5519; 0.9910 0.0405 0.5372; 0.5089 0.9602 0.4628; 0.0767 0.4593 0.4481; 0.5949 0.5418 0.3739; 0.1554 0.0343 0.3588; 0.6704 0.9678 0.2813; 0.2566 0.4621 0.2730"}}, "notes_on_the_results": {"doubts": ["This film has left the phase that it was cut from, so its values are those of the lowest form that was found, and its energy for each area isn't that phase's surface energy. ", "The bare film that its change counts from is only metastable, 0.19 J/m² over one that has left the phase, in r²SCAN+rVV10."]}, "run_times": ["a crystal's r²SCAN+rVV10 relaxation in VASP, with steps from PET-MAD, 6 runs (12 atoms): 264 to 519 s each on 8 vCPUs (AMD EPYC).", "a search of the faces with the learned potential PET-MAD, 5 runs (36 to 40 atoms): 180 to 396 s each on 16 vCPUs (AMD EPYC, Intel Xeon).", "a film's r²SCAN+rVV10 relaxation in VASP, with steps from PET-MAD, 8 runs (36 to 40 atoms): 485 to 2,142 s each on 16 vCPUs (AMD EPYC, Intel Xeon).", "relaxations with the learned potential PET-MAD, 5 runs (36 to 40 atoms): 29 to 46 s each on 8 vCPUs (AMD EPYC, Intel Xeon).", "a film's single points in VASP, in r²SCAN+rVV10, r²SCAN, PBEsol and the LDA, with Bader's charges by critic2, 2 runs (36 to 40 atoms): 401 to 533 s each on 16 vCPUs (AMD EPYC, Intel Xeon).", "a film's one-shot HSE06 single point in VASP, after one in r²SCAN+rVV10, 2 runs (36 to 40 atoms): 317 to 515 s each on 16 vCPUs (AMD EPYC).", "a film's HSE06 single point in VASP, after one in r²SCAN+rVV10, 2 runs (36 to 40 atoms): 1,336 to 1,939 s each on 32 vCPUs (AMD EPYC, Intel Xeon).", "a crystal's single points in VASP, in r²SCAN+rVV10, r²SCAN, PBEsol and the LDA, with Bader's charges by critic2, 2 runs (12 atoms): 239 to 288 s each on 8 vCPUs (AMD EPYC).", "a crystal's one-shot HSE06 single point in VASP, after one in r²SCAN+rVV10, 3 runs (12 atoms): 135 to 173 s each on 8 vCPUs (AMD EPYC).", "a crystal's HSE06 single point in VASP, after one in r²SCAN+rVV10 (12 atoms): 555 s on 16 vCPUs (AMD EPYC).", "a crystal's HSE06 single point in VASP, after one in r²SCAN+rVV10, 2 runs (12 atoms): 583 to 947 s each on 32 vCPUs (AMD EPYC).", "a crystal's r²SCAN+rVV10 relaxation in VASP, with steps from PET-MAD, 3 runs (12 to 24 atoms): 415 to 482 s each on 16 vCPUs (AMD EPYC).", "a crystal's single points in VASP, in r²SCAN+rVV10, r²SCAN, PBEsol and the LDA, with Bader's charges by critic2 (12 atoms): 176 s on 16 vCPUs (AMD EPYC).", "a molecule's r²SCAN+rVV10 relaxation in VASP, and its single points in the other functionals (2 atoms): 496 s on 16 vCPUs (AMD EPYC)."]}